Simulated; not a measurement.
{"series": "the O 1s line of O that is bonded to one Hf and one Si at an interface, from that of the amorphous SiO₂ there, by the stack", "what_changes": "the stack, and the atom's own place and strain", "about": "These values are gathered from the members' own records, and the series may have further members that aren't given here. A pair of members is compared in the methods that have both. The methods disagree on it if two put it in opposite orders, each by more than any stated margin, and it's otherwise too close to tell if one is within that margin. Signs are counted likewise. A percentage is null where the mean size is within the margin. Agreement between methods doesn't show that they're right.", "quantities": [{"quantity": "its shift, in eV", "methods_and_checks": [{"for": ["O147 in a stack of HfO₂/SiO₂ on Si(001), 0.1 Å into the amorphous SiO₂ from interface 3", "O150 in a stack of HfO₂/SiO₂ on Si(110), 1.6 Å into the amorphous HfO₂ from interface 3", "O161 in a stack of HfO₂/SiO₂ on Si(110), 2.0 Å into the amorphous SiO₂ from interface 2", "O171 in a stack of Hf₀.₅Zr₀.₅O₂/SiO₂ on Si(001), 1.7 Å into the amorphous SiO₂ from interface 3", "O180 in a stack of HfO₂/SiO₂ on Si(110), 0.8 Å into the amorphous SiO₂ from interface 3", "O201 in a stack of HfO₂/SiO₂ on Si(001), 2.0 Å into the amorphous SiO₂ from interface 2", "O201 in a stack of Hf₀.₅Zr₀.₅O₂/SiO₂ on Si(001), 2.0 Å into the amorphous SiO₂ from interface 2", "O210 in a stack of Al-doped HfO₂/SiO₂ on Si(001), 1.5 Å into the amorphous SiO₂ from interface 2", "O235 in a stack of HfO₂/SiO₂ on Si(001) (model 2), 0.5 Å into the amorphous SiO₂ from interface 2", "O240 in a stack of HfO₂/SiO₂ on Si(001), 1.8 Å into the amorphous HfO₂ from interface 3", "O244 in a stack of HfO₂/SiO₂ on Si(001) (model 2), 0.8 Å into the amorphous SiO₂ from interface 3", "O256 in a stack of La-doped HfO₂/SiO₂ on Si(001), 1.3 Å into the amorphous SiO₂ from interface 3", "O264 in a stack of HfO₂/SiO₂ on Si(001), 0.1 Å into the amorphous HfO₂ from interface 2", "O266 in a stack of HfO₂/nitrided SiO₂ on Si(001), 0.8 Å into the amorphous SiO₂ from interface 3", "O273 in a stack of HfO₂/nitrided SiO₂ on Si(001), 1.0 Å into the amorphous HfO₂ from interface 3", "O280 in a stack of Al-doped HfO₂/SiO₂ on Si(001), 1.0 Å into the amorphous HfO₂ from interface 3", "O282 in a stack of HfO₂/SiO₂ on Si(001) (model 2), 0.7 Å into the amorphous HfO₂ from interface 3", "O286 in a stack of Al-doped HfO₂/SiO₂ on Si(001), 2.4 Å into the amorphous SiO₂ from interface 2"], "about": "XPS binding energies by ΔSCF in VASP 6.6.1, with plane waves to 420 eV and PAW potentials, in the screened hybrid HSE06, the meta-GGA r²SCAN and the GGA PBEsol, each self-consistent. A binding energy is the total energy with one core electron taken from one atom, less the ground state's, with the atoms held. The valence electrons relax about the hole. The hole is spherical and has no spin, and the other core electrons are frozen, so there are no multiplets, spin–orbit splittings, satellites or widths. The structures were relaxed beforehand in our DFT code's HSE06. The runs have the one k-point (¼, ¼, ¼). The electron leaves the cell, and the hole's periodic images are removed by this study's own solution of Komsa and Pasquarello's model, with the layers' calculated optical permittivities. That leaves a lone hole at its nearest interface, with the thick layer on each side going on for ever, and with any layer of under 8.5 Å between them as it is. No layer has free carriers. Each binding energy is calculated as a difference from the same line in a gas, and put on an absolute scale by the measured O 1s at 539.9 eV in H₂O (as given in Huang, J. Chem. Theory Comput., 20, 7990, 2024). A shift uses no measured value. The valence edge of Si is its bulk's, at the layer's middle in the clean stack, in each functional's own bands, and a crystal's includes spin–orbit coupling. Its distance from this cell's last filled level is our DFT code's, with r²SCAN's for PBEsol. A measurement from the Fermi level is higher by that level's height over the edge. Against measurements, this study's HSE06 values (r²SCAN's at metals) were off on average by 0.32 eV (28.4%) in 55 shifts of atoms at interfaces or defects (with the right sign in 50 of the 51 of 0.3 eV or more), 0.33 eV (12.1%) in 16 shifts between layers (with the right sign in 16 of the 16 of 0.3 eV or more) and 0.42 eV (42% of a typical shift of 1 eV) in 38 lines counted from another element's or from a metal's Fermi level. Our marks are 25% with nine right signs in ten for each of the first two groups, and 0.5 eV for the third. By those, the first misses. Without GeO₂'s values, whose miss led us to change Ge's PAW file, the first group was 0.29 eV (26.6%) off, and the first misses. 49 more measured values have no calculated one. A measured peak's assignment to a bonding is itself often inferred, and some were measured on another shell, as Ga's and Ge's 3d. Of the shifts in the first two groups, O's 12 were 0.50 eV (32.1%) off. As a test of the frozen core, HSE06's shifts between gas molecules were set against all-electron ΔSCF in PySCF: O 1s was, on average over 15 shifts, 0.02 eV (1%) off. Each value is one atom's, in one small model, and atoms of one bonding differ by a few tenths of an eV in a glass. The core is frozen but for the hole."}, {"for": ["O147 in a stack of HfO₂/SiO₂ on Si₀.₅Ge₀.₅(001), 0.1 Å into the amorphous SiO₂ from interface 3", "O201 in a stack of HfO₂/SiO₂ on Si₀.₅Ge₀.₅(001), 2.0 Å into the amorphous SiO₂ from interface 2", "O264 in a stack of HfO₂/SiO₂ on Si₀.₅Ge₀.₅(001), 0.1 Å into the amorphous HfO₂ from interface 2", "O280 in a stack of HfO₂/SiO₂ on Si₀.₅Ge₀.₅(001), 0.1 Å into the amorphous HfO₂ from interface 3"], "about": "XPS binding energies by ΔSCF in VASP 6.6.1, with plane waves to 420 eV and PAW potentials, in the screened hybrid HSE06, the meta-GGA r²SCAN and the GGA PBEsol, each self-consistent. A binding energy is the total energy with one core electron taken from one atom, less the ground state's, with the atoms held. The valence electrons relax about the hole. The hole is spherical and has no spin, and the other core electrons are frozen, so there are no multiplets, spin–orbit splittings, satellites or widths. The structures were relaxed beforehand in our DFT code's HSE06. The runs have the one k-point (¼, ¼, ¼). The electron leaves the cell, and the hole's periodic images are removed by this study's own solution of Komsa and Pasquarello's model, with the layers' calculated optical permittivities. That leaves a lone hole at its nearest interface, with the thick layer on each side going on for ever, and with any layer of under 8.5 Å between them as it is. No layer has free carriers. Each binding energy is calculated as a difference from the same line in a gas, and put on an absolute scale by the measured O 1s at 539.9 eV in H₂O (as given in Huang, J. Chem. Theory Comput., 20, 7990, 2024). A shift uses no measured value. The valence edge of Si₀.₅Ge₀.₅ is its bulk's, at the layer's middle in the clean stack, in each functional's own bands, and a crystal's includes spin–orbit coupling. Its distance from this cell's last filled level is our DFT code's, with r²SCAN's for PBEsol. A measurement from the Fermi level is higher by that level's height over the edge. Against measurements, this study's HSE06 values (r²SCAN's at metals) were off on average by 0.32 eV (28.4%) in 55 shifts of atoms at interfaces or defects (with the right sign in 50 of the 51 of 0.3 eV or more), 0.33 eV (12.1%) in 16 shifts between layers (with the right sign in 16 of the 16 of 0.3 eV or more) and 0.42 eV (42% of a typical shift of 1 eV) in 38 lines counted from another element's or from a metal's Fermi level. Our marks are 25% with nine right signs in ten for each of the first two groups, and 0.5 eV for the third. By those, the first misses. Without GeO₂'s values, whose miss led us to change Ge's PAW file, the first group was 0.29 eV (26.6%) off, and the first misses. 49 more measured values have no calculated one. A measured peak's assignment to a bonding is itself often inferred, and some were measured on another shell, as Ga's and Ge's 3d. Of the shifts in the first two groups, O's 12 were 0.50 eV (32.1%) off. As a test of the frozen core, HSE06's shifts between gas molecules were set against all-electron ΔSCF in PySCF: O 1s was, on average over 15 shifts, 0.02 eV (1%) off. Each value is one atom's, in one small model, and atoms of one bonding differ by a few tenths of an eV in a glass. The core is frozen but for the hole."}, {"for": ["O147 in a stack of HfO₂/SiO₂ on Si₀.₇₅Ge₀.₂₅(001), 0.1 Å into the amorphous SiO₂ from interface 3", "O201 in a stack of HfO₂/SiO₂ on Si₀.₇₅Ge₀.₂₅(001), 2.0 Å into the amorphous SiO₂ from interface 2", "O264 in a stack of HfO₂/SiO₂ on Si₀.₇₅Ge₀.₂₅(001), 0.1 Å into the amorphous HfO₂ from interface 2", "O280 in a stack of HfO₂/SiO₂ on Si₀.₇₅Ge₀.₂₅(001), 0.1 Å into the amorphous HfO₂ from interface 3"], "about": "XPS binding energies by ΔSCF in VASP 6.6.1, with plane waves to 420 eV and PAW potentials, in the screened hybrid HSE06, the meta-GGA r²SCAN and the GGA PBEsol, each self-consistent. A binding energy is the total energy with one core electron taken from one atom, less the ground state's, with the atoms held. The valence electrons relax about the hole. The hole is spherical and has no spin, and the other core electrons are frozen, so there are no multiplets, spin–orbit splittings, satellites or widths. The structures were relaxed beforehand in our DFT code's HSE06. The runs have the one k-point (¼, ¼, ¼). The electron leaves the cell, and the hole's periodic images are removed by this study's own solution of Komsa and Pasquarello's model, with the layers' calculated optical permittivities. That leaves a lone hole at its nearest interface, with the thick layer on each side going on for ever, and with any layer of under 8.5 Å between them as it is. No layer has free carriers. Each binding energy is calculated as a difference from the same line in a gas, and put on an absolute scale by the measured O 1s at 539.9 eV in H₂O (as given in Huang, J. Chem. Theory Comput., 20, 7990, 2024). A shift uses no measured value. The valence edge of Si₀.₇₅Ge₀.₂₅ is its bulk's, at the layer's middle in the clean stack, in each functional's own bands, and a crystal's includes spin–orbit coupling. Its distance from this cell's last filled level is our DFT code's, with r²SCAN's for PBEsol. A measurement from the Fermi level is higher by that level's height over the edge. Against measurements, this study's HSE06 values (r²SCAN's at metals) were off on average by 0.32 eV (28.4%) in 55 shifts of atoms at interfaces or defects (with the right sign in 50 of the 51 of 0.3 eV or more), 0.33 eV (12.1%) in 16 shifts between layers (with the right sign in 16 of the 16 of 0.3 eV or more) and 0.42 eV (42% of a typical shift of 1 eV) in 38 lines counted from another element's or from a metal's Fermi level. Our marks are 25% with nine right signs in ten for each of the first two groups, and 0.5 eV for the third. By those, the first misses. Without GeO₂'s values, whose miss led us to change Ge's PAW file, the first group was 0.29 eV (26.6%) off, and the first misses. 49 more measured values have no calculated one. A measured peak's assignment to a bonding is itself often inferred, and some were measured on another shell, as Ga's and Ge's 3d. Of the shifts in the first two groups, O's 12 were 0.50 eV (32.1%) off. As a test of the frozen core, HSE06's shifts between gas molecules were set against all-electron ΔSCF in PySCF: O 1s was, on average over 15 shifts, 0.02 eV (1%) off. Each value is one atom's, in one small model, and atoms of one bonding differ by a few tenths of an eV in a glass. The core is frozen but for the hole."}], "members": [{"member": "O147 in a stack of HfO₂/SiO₂ on Si(001), 0.1 Å into the amorphous SiO₂ from interface 3", "HSE06": -1.35, "r²SCAN": -1.36, "PBEsol": -1.32}, {"member": "O147 in a stack of HfO₂/SiO₂ on Si₀.₅Ge₀.₅(001), 0.1 Å into the amorphous SiO₂ from interface 3", "HSE06": -1.39, "r²SCAN": -1.4, "PBEsol": -1.36}, {"member": "O147 in a stack of HfO₂/SiO₂ on Si₀.₇₅Ge₀.₂₅(001), 0.1 Å into the amorphous SiO₂ from interface 3", "HSE06": -1.34, "r²SCAN": -1.34, "PBEsol": -1.31}, {"member": "O150 in a stack of HfO₂/SiO₂ on Si(110), 1.6 Å into the amorphous HfO₂ from interface 3", "HSE06": -1.29, "r²SCAN": -1.27, "PBEsol": -1.2}, {"member": "O161 in a stack of HfO₂/SiO₂ on Si(110), 2.0 Å into the amorphous SiO₂ from interface 2", "HSE06": -1.04, "r²SCAN": -1.03, "PBEsol": -0.98}, {"member": "O171 in a stack of Hf₀.₅Zr₀.₅O₂/SiO₂ on Si(001), 1.7 Å into the amorphous SiO₂ from interface 3", "HSE06": -1.44, "r²SCAN": -1.44, "PBEsol": -1.39}, {"member": "O180 in a stack of HfO₂/SiO₂ on Si(110), 0.8 Å into the amorphous SiO₂ from interface 3", "HSE06": -1.26, "r²SCAN": -1.27, "PBEsol": -1.17}, {"member": "O201 in a stack of HfO₂/SiO₂ on Si(001), 2.0 Å into the amorphous SiO₂ from interface 2", "HSE06": -0.65, "r²SCAN": -0.7, "PBEsol": -0.66}, {"member": "O201 in a stack of HfO₂/SiO₂ on Si₀.₅Ge₀.₅(001), 2.0 Å into the amorphous SiO₂ from interface 2", "HSE06": -0.7, "r²SCAN": -0.74, "PBEsol": -0.7}, {"member": "O201 in a stack of HfO₂/SiO₂ on Si₀.₇₅Ge₀.₂₅(001), 2.0 Å into the amorphous SiO₂ from interface 2", "HSE06": -0.65, "r²SCAN": -0.7, "PBEsol": -0.65}, {"member": "O201 in a stack of Hf₀.₅Zr₀.₅O₂/SiO₂ on Si(001), 2.0 Å into the amorphous SiO₂ from interface 2", "HSE06": -0.72, "r²SCAN": -0.77, "PBEsol": -0.73}, {"member": "O210 in a stack of Al-doped HfO₂/SiO₂ on Si(001), 1.5 Å into the amorphous SiO₂ from interface 2", "HSE06": -0.68, "r²SCAN": -0.68, "PBEsol": -0.66}, {"member": "O235 in a stack of HfO₂/SiO₂ on Si(001) (model 2), 0.5 Å into the amorphous SiO₂ from interface 2", "note": "The disorder of so small a cell leaves a built-in field of about 0.6 V/nm in the film, in HSE06, which shifts its levels with depth.", "HSE06": -1.24, "r²SCAN": -1.27, "PBEsol": -1.21}, {"member": "O240 in a stack of HfO₂/SiO₂ on Si(001), 1.8 Å into the amorphous HfO₂ from interface 3", "HSE06": -0.7, "r²SCAN": -0.73}, {"member": "O244 in a stack of HfO₂/SiO₂ on Si(001) (model 2), 0.8 Å into the amorphous SiO₂ from interface 3", "note": "The disorder of so small a cell leaves a built-in field of about 0.6 V/nm in the film, in HSE06, which shifts its levels with depth.", "HSE06": -1.7, "r²SCAN": -1.67, "PBEsol": -1.59}, {"member": "O256 in a stack of La-doped HfO₂/SiO₂ on Si(001), 1.3 Å into the amorphous SiO₂ from interface 3", "HSE06": -1.1, "r²SCAN": -1.12, "PBEsol": -1.07}, {"member": "O264 in a stack of HfO₂/SiO₂ on Si(001), 0.1 Å into the amorphous HfO₂ from interface 2", "HSE06": -1.58, "r²SCAN": -1.61, "PBEsol": -1.53}, {"member": "O264 in a stack of HfO₂/SiO₂ on Si₀.₅Ge₀.₅(001), 0.1 Å into the amorphous HfO₂ from interface 2", "HSE06": -1.62, "r²SCAN": -1.65, "PBEsol": -1.57}, {"member": "O264 in a stack of HfO₂/SiO₂ on Si₀.₇₅Ge₀.₂₅(001), 0.1 Å into the amorphous HfO₂ from interface 2", "HSE06": -1.58, "r²SCAN": -1.61, "PBEsol": -1.53}, {"member": "O266 in a stack of HfO₂/nitrided SiO₂ on Si(001), 0.8 Å into the amorphous SiO₂ from interface 3", "HSE06": -0.84, "r²SCAN": -0.84, "PBEsol": -0.79}, {"member": "O273 in a stack of HfO₂/nitrided SiO₂ on Si(001), 1.0 Å into the amorphous HfO₂ from interface 3", "HSE06": -0.74, "r²SCAN": -0.76, "PBEsol": -0.75}, {"member": "O280 in a stack of Al-doped HfO₂/SiO₂ on Si(001), 1.0 Å into the amorphous HfO₂ from interface 3", "HSE06": -0.58, "r²SCAN": -0.62, "PBEsol": -0.63}, {"member": "O280 in a stack of HfO₂/SiO₂ on Si₀.₅Ge₀.₅(001), 0.1 Å into the amorphous HfO₂ from interface 3", "HSE06": -1.01, "r²SCAN": -1.03, "PBEsol": -1.02}, {"member": "O280 in a stack of HfO₂/SiO₂ on Si₀.₇₅Ge₀.₂₅(001), 0.1 Å into the amorphous HfO₂ from interface 3", "HSE06": -0.96, "r²SCAN": -0.98, "PBEsol": -0.96}, {"member": "O282 in a stack of HfO₂/SiO₂ on Si(001) (model 2), 0.7 Å into the amorphous HfO₂ from interface 3", "note": "The disorder of so small a cell leaves a built-in field of about 0.6 V/nm in the film, in HSE06, which shifts its levels with depth.", "HSE06": -1.92, "r²SCAN": -1.9, "PBEsol": -1.81}, {"member": "O286 in a stack of Al-doped HfO₂/SiO₂ on Si(001), 2.4 Å into the amorphous SiO₂ from interface 2", "HSE06": -1.31, "r²SCAN": -1.33, "PBEsol": -1.26}], "agreement": {"margin": 0.1, "all methods": {"on_each_member's_sign": {"agree": 26, "disagree": 0}, "on_each_pair's_order": {"agree": 262, "disagree": 0, "too_close_to_tell": 63}}, "r²SCAN against HSE06": {"on_each_member's_sign": {"agree": 26, "disagree": 0}, "on_each_pair's_order": {"agree": 265, "disagree": 0, "too_close_to_tell": 60}, "mean_difference": -0.0165, "mean_absolute_difference_as_percent_of_the_mean_size": 2.0, "mean_absolute_difference_in_changes_between_members_as_percent_of_their_mean_size": 5.7}, "PBEsol against HSE06": {"on_each_member's_sign": {"agree": 25, "disagree": 0}, "on_each_pair's_order": {"agree": 244, "disagree": 0, "too_close_to_tell": 56}, "mean_difference": 0.0336, "mean_absolute_difference_as_percent_of_the_mean_size": 3.6, "mean_absolute_difference_in_changes_between_members_as_percent_of_their_mean_size": 10.2}}}]}